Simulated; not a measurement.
{"formula": "LaBi5", "space_group": "Cmmm", "property": "Bader charges", "method": {"name": "r²SCAN+rVV10, with Bader's analysis of the density", "program": "our DFT code", "known_error": "In our tests on over 100 crystals, our DFT code's and VASP's mean charges of an element differed by 0.01 e in the median, and by about 0.3 e at most, in perchlorates, where our DFT code's match a calculation with all the electrons."}, "notes": ["Sites are numbered by element in the order of the structure's list, and are given only where an element's atoms differ by 0.05 e or more.", "A Bader charge is not an oxidation state: in a salt it's usually smaller, and in an alloy it also counts how the atoms share the space.", "Our own script averages the atoms' charges, and gives any maximum of the density on a bond between two like atoms of a non-metal or metalloid to those atoms.", "Electrons between the atoms, as in an electride, count as an atom's unless the density has a maximum there.", "The values leave out spin–orbit coupling."], "caution": "The crystal's structure or ground state is in some doubt; see the notes after the results.", "structure": {"cell": {"a": 4.894, "b": 16.353, "c": 4.679}, "sites": [["La", "2a", 0, 0, 0], ["Bi", "2c", 0.5, 0, 0.5], ["Bi", "4i", 0, 0.3483, 0], ["Bi", "4j", 0, 0.1795, 0.5]], "relaxed_in": "r²SCAN+rVV10", "starting_structure": "a calculated one from the Alexandria database"}, "values": {"mean_charges_e": {"La": 1.39, "Bi": -0.28}, "charges_of_unlike_sites_e": {"Bi1": -0.62, "Bi2": -0.3, "Bi3": -0.09}, "mean_basin_volumes_Å3": {"La": 24.2, "Bi": 32.6}}, "ground_state": {"method": "r²SCAN+rVV10", "program": "our DFT code", "energy_above_hull_meV_per_atom": 91, "magnetic_order": "none"}, "notes_on_the_results": {"notes": ["The remaining notes are on the crystal's structure and ground state.", "Learned potentials relaxed some other structures of this formula and put them higher, and DFT didn't calculate them, so one may still be lower.", "Spin–orbit coupling takes the ground state's density of states at the Fermi level from 0.51 to 0.67 per eV per atom. So large a change may come from a sharp peak, and is then unreliable."]}, "run_times": {"this_property": ["Our DFT code, r²SCAN+rVV10 single point with Bader charges (6 atoms, 480 k-points): 42 s on 4 vCPUs (Intel Xeon)."]}}